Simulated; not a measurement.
{"formula": "Cs5PuO6", "space_group": "C2/m", "property": "relaxed structure and formation energy", "method": {"name": "r²SCAN", "program": "dft", "known_error": "On compounds of Pa to Cm in our tests, with or without rVV10, it missed over 50 measured formation enthalpies by 0.07 to 0.08 eV per atom and 147 volumes by 2.2% on average."}, "notes": ["A learned potential took the relaxation's first steps, and DFT finished it. No distortion of lower symmetry was looked for, except any that an order of spins or orbitals brings, so the crystal may be unstable against one.", "The values with spin–orbit coupling rest on a further run, with no atom moved and the spins started along c. All the others leave it out. With Pa to Cm we haven't tested the coupling's effect on the formation energy against measurement, and it can differ much between functionals and between programs.", "The hull is built from a list of measured and predicted phases of these elements, in the same method. Most of those were relaxed by a learned potential and then loosely by DFT, which in a few left the potential's cell as it was.", "In our tests the cohesive energies of Th to Cm missed by up to 1 eV per atom.", "The density takes Pu's mass number as 244.", "A label such as Cs1 counts that element's sites, in the structure's order.", "The formation energy is relative to bcc Cs, distorted δ-Pu (not its usual form, antiferromagnetic in r²SCAN, unlike the real metal) and O₂ molecules.", "Our list of phases has no other structure of this formula, so none was compared.", "A partly filled 5f shell has several states in r²SCAN, and a calculation can end in one that is up to 0.1 eV per atom above the lowest, with another gap and another ranking of the magnetic orders.", "The moments on plutonium are the spins alone, without the orbital moment, which opposes the spin and is usually as large or larger. The real moments on plutonium, and their order, may be quite different, or they may vanish.", "Plutonium has no stable isotope, so this crystal is radioactive.", "With spin–orbit coupling a gap in r²SCAN is usually too narrow, so it needn't be nearer the real one than the gap without.", "r²SCAN can choose the wrong magnetic order, or give one to a crystal that really has none."], "caution": "Some of these results are doubtful; see the notes after them.", "values": {"formation_energy_eV_per_atom": -2.05, "energy_above_hull_meV_per_atom": 0, "cohesive_energy_eV_per_atom": 4.02, "band_gap_eV": 2.3, "gap_is_direct": false, "least_direct_gap_eV": 2.36, "density_g_per_cm3": 5.91, "volume_Å3_per_atom": 23.52, "magnetic_order": "ferromagnetic", "kind_of_order_is_decided_in_this_method": false, "net_moment_μB_per_formula_unit": 1.0, "formation_energy_with_spin_orbit_eV_per_atom": -2.102, "band_gap_with_spin_orbit_eV": 1.75, "dimensions_of_bonding": 3, "is_polar": false, "nearest_neighbours_Å": {"Pu–O": 2.02, "Cs–O": 2.9}, "neighbours": {"Cs1": "6 O (4 at 2.95 and 2 at 3.69 Å)", "Cs2": "6 O (2 at 2.90, 2 at 2.94 and 2 at 3.73 Å) [4 more O at 4.45 to 4.49 Å]", "Cs3": "6 O (2 at 3.03, 2 at 3.04 and 2 at 3.05 Å)", "Pu": "6 O (4 at 2.02 and 2 at 2.04 Å) [PuO₆ octahedron]", "O1": "1 Pu at 2.04 Å and 5 Cs (2 at 2.90, 2 at 3.05 and 1 at 3.69 Å)", "O2": "1 Pu at 2.02 Å and 5 Cs (4 at 2.94 to 3.04 and 1 at 3.73 Å)"}, "shortest_distances_of_other_pairs_Å": {"Cs–Pu": 3.99, "Cs–Cs": 4.0}, "lowest_mixture_of_other_formulas": [{"formula": "Cs4PuO5", "space_group": "I4", "share_of_atoms": 0.833, "formation_energy_eV_per_atom": -2.118, "structure_is_from": "Alexandria"}, {"formula": "Cs2O2", "space_group": "Immm", "share_of_atoms": 0.167, "formation_energy_eV_per_atom": -1.144, "structure_is_from": "the Materials Project"}], "energy_above_that_mixture_meV_per_atom": -94}, "structure": {"cell": {"a": 7.112, "b": 12.288, "c": 6.87, "beta": 109.9}, "sites": [["Cs", "2a", 0, 0, 0], ["Cs", "4g", 0, 0.3349, 0], ["Cs", "4h", 0, 0.1667, 0.5], ["Pu", "2d", 0, 0.5, 0.5], ["O", "4i", 0.3308, 0, 0.6867], ["O", "8j", 0.1762, 0.3847, 0.681]], "relaxed_in": "r²SCAN", "before_relaxation": {"source": "a calculated one from the Alexandria database", "space_group": "C2/m", "cell": {"a": 7.18, "b": 12.506, "c": 6.964, "beta": 109.81}, "sites": [["Cs", "2a", 0, 0, 0], ["Cs", "4g", 0, 0.3393, 0], ["Cs", "4h", 0, 0.1677, 0.5], ["Pu", "2d", 0, 0.5, 0.5], ["O", "4i", 0.3295, 0, 0.6854], ["O", "8j", 0.1758, 0.3856, 0.6809]]}}, "notes_on_the_results": {"notes": ["The lowest orders that were compared lie within 1 meV per magnetic atom of each other, so in this method the crystal would order only below about 10 K, if at all, unless other pairs of spins couple more strongly.", "The relaxed crystal is itself among the listed phases, one from Alexandria.", "The magnetic order is undecided, since the lowest states are too close to rank with confidence.", "The band gap runs from the top of the valence bands at the zone-boundary point k = (0.5, 0.5, −0.5) in the minority spin to the bottom of the conduction bands at the zone-boundary point k = (0, 0, 0.5) in the other. The least direct gap within one spin lies at the zone-boundary point k = (0.5, 0.5, −0.5). r²SCAN puts the filled 5f levels of plutonium too high and the empty ones too low, so the real gap may be much wider than r²SCAN's, as it was by 1.5 to 2 eV in our tests of three dioxides. Here k is in the reciprocal axes of the conventional cell."]}, "run_times": {"relaxation_and_ground_state": ["The learned potential PET-OMat, first guess at the structure, which DFT may not use (12 atoms): 10 s on 4 vCPUs (AMD EPYC).", "r²SCAN single point, 10 runs: from 8 s (12 atoms, 3×3×3 k-mesh, light settings) to 46 s (12 atoms, 36 k-points, spin-polarised) on 4 vCPUs (Intel Xeon), summing to 5.2 min.", "r²SCAN single point, 11 runs (spin-polarised): from 10 s to 38 s (both of those: 24 atoms, 18 k-points, light settings) on 16 vCPUs, summing to 3.5 min.", "r²SCAN relaxation (12 atoms, 36 k-points, spin-polarised, 5 steps): 55 s on 16 vCPUs (Intel Xeon).", "r²SCAN single point with band energies, 2 runs (12 atoms, 162 k-points, spin-polarised): 24 s (bands at 65 k-points) and 26 s (bands at 32 k-points) on 16 vCPUs (AMD EPYC).", "r²SCAN single point with band energies (12 atoms, 3×3×3 k-mesh, bands at 10 k-points, spin-polarised): 42 s on 4 vCPUs (Intel Xeon).", "r²SCAN+SOC single point with band energies, 2 runs (12 atoms, 3×3×3 k-mesh): 80 s (bands at 10 k-points) and 2.8 min (with a search for the band edges over many further k-points) on 16 vCPUs.", "Together these used 2.9 vCPU-hours."]}}